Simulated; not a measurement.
{"step": "PF3* → PF2* + F*", "face": "Ru(0001)", "about": "Part of a network of reactions for the thermal atomic layer deposition of Ru on itself. The slab was cut from the crystal at rev-vdW-DF2's lattice (a = 2.711, c = 4.276 Å), and is 6.4 Å thick, with its lowest 50% of atoms held. In rev-vdW-DF2's tests of this slab with Cl, CO and an adatom, a finer k-mesh than the energies' moved an energy of adsorption by up to 0.01 eV (0.5%), a wider cell (where the site was the same) by 0.01 eV (0.6%), and more held layers by 0.07 eV (3.3%), where the percentages are of those energies' mean size.", "method": "Plane-wave PAW DFT in our DFT code. rev-vdW-DF2 made the structures and vibrations, from starts that learned potentials proposed, and r²SCAN+rVV10, optB88-vdW and RPBE are single points on those structures. optB88-vdW is close kin to rev-vdW-DF2, so their agreement shows little, and RPBE has no dispersion, so it binds large fragments too weakly. A star marks what is adsorbed. Each fragment is alone in its cell on a clean face, where a film that grows is crowded and rough. Energies are electronic, with no zero-point energy unless they say so. The slab is Ru64, with its lowest 32 atoms held, in a cell of 1.02 nm² by 22.5 Å, with a dipole correction. Its k-mesh is 2×2 shifted for structures and 3×3 shifted for energies, which are extrapolated from a Gaussian smearing of 0.2 eV. Each energy had a search for lower electronic states. rev-vdW-DF2's also tested for a magnet, and the other methods have spin only where it found one. Wavenumbers are with the slab held still, so by the reduced mass the stretch of a bond to one of its atoms is too low, by up to about half where that atom is much the lighter. Reactants and products are each at their lowest found, and apart, from runs that aren't among those timed here. Free molecules and solids were relaxed in rev-vdW-DF2 too, in cells and meshes of their own, and each method has one cutoff for them and the slab. Atoms count as bonded within 1.22 times the sum of their covalent radii plus 0.1 Å, and hollows of different stacking aren't told apart.", "search": "The learned potential PET-MAD began 18 scans and 40 guesses with the bonds half made, and refined the lowest, which it also tried at 24 other places. Another learned potential climbed from 32 copies of the lowest tops. DFT tried 2 of the lowest paths, and a lower one may exist. Moves between sites and conformers are taken to be faster than the step. One calculator jumped between all these structures, which is the likely cause of any warning on its trajectory's energy.", "known_errors": ["Against 15 barriers of small molecules on Ru, Rh, Ir and NiAl, derived from measurements (three are those of functionals that match molecular beams, one of them RPBE), the mean absolute error was 0.41 eV (46% of the mean size) in rev-vdW-DF2, 0.50 (55%) in r²SCAN+rVV10, 0.35 (39%) in optB88-vdW and 0.16 (18%) in RPBE. On average rev-vdW-DF2 put the 7 from the gas 0.56 eV (77%) too low, the 5 splittings on the surface 0.29 eV (31%) too low and the 3 recombinations 0.28 eV (22%) too high. In rev-vdW-DF2, 29 differences between them of over 0.2 eV (0.87 on average) were 58% off, and 86% had the right sign. So rev-vdW-DF2 missed our pass mark (0.2 eV and 25%, with differences under 50% off and 85% right in sign). RPBE met it. Trends between faces are barely tested. No measured case had a halogen, a precursor or a large ligand, or was on Mo or a silicide.", "A random 162 steps were searched again on PET-MAD alone, about three times as hard and from another seed. In rev-vdW-DF2 its top was over 0.1 eV lower (about 14% of a typical barrier) in 24, and that much higher in 11. Only 10 of the lower ones were converged saddles that lead to the products, and those were at most 0.5 eV lower.", "As a test of the program alone, VASP made r²SCAN+rVV10 single points on the same structures for 1099 steps of smaller fragments without spin. Its barriers differed from our DFT code's by a mean 0.004 eV (0.6% of their mean size), and by at most 0.03."], "outcome": "The top is a saddle that was converged on DFT's forces, with a negative curvature along its mode. DFT relaxations from its two sides gave the structures before and after it. Those could stop at 0.05 eV/Å, so either may be a shelf and no true minimum.", "top_above_the_reactants_eV": {"rev-vdW-DF2": 0.91, "r²SCAN+rVV10": 0.92, "optB88-vdW": 0.94, "RPBE": 1.07, "range": "0.16 eV, 17% of their mean size (0.03 eV without RPBE)"}, "top_above_the_free_molecule_eV": {"rev-vdW-DF2": -0.9, "r²SCAN+rVV10": -1.32, "optB88-vdW": -0.86, "RPBE": -0.14, "range": "1.18 eV, 147% of their mean size (0.46 eV without RPBE)", "signs": "agree"}, "reaction_energy_eV": {"rev-vdW-DF2": -0.05, "r²SCAN+rVV10": -0.09, "optB88-vdW": -0.01, "RPBE": 0.13, "range": "0.22 eV, of values near zero (0.08 eV without RPBE)", "signs": "differ, but only by RPBE's"}, "rates": {"about": "By transition-state theory, at kT/h over the highest in free energy of the top and the two sides, with no tunnelling, diffusion or count of equivalent paths. Where two fragments meet, a constant is per site, and is to be multiplied by both coverages. The adsorbate's atoms vibrate harmonically on a rigid slab, with imaginary modes and those under 50 cm⁻¹ raised to that, which understates the entropy of what is loosely bound.", "°C": [200, 300, 400], "forward": {"rev-vdW-DF2_zero_point_change_to_the_top_eV": -0.05, "rev-vdW-DF2_prefactor_over_the_top_at_300_°C_per_s": "2.9e+12", "log10_rate_constant_per_s": {"rev-vdW-DF2": [3.2, 4.9, 6.1], "r²SCAN+rVV10": [3.1, 4.8, 5.9], "optB88-vdW": [2.9, 4.6, 5.8], "RPBE": [1.5, 3.5, 4.9], "range": [1.7, 1.4, 1.2], "range_without_RPBE": [0.3, 0.3, 0.3]}}, "backward": {"rev-vdW-DF2_zero_point_change_to_the_top_eV": 0.0, "rev-vdW-DF2_prefactor_over_the_top_at_300_°C_per_s": "2.3e+12", "log10_rate_constant_per_s": {"rev-vdW-DF2": [2.2, 3.9, 5.2], "r²SCAN+rVV10": [1.5, 3.4, 4.7], "optB88-vdW": [2.2, 4.0, 5.2], "RPBE": [2.3, 4.1, 5.3], "range": [0.8, 0.7, 0.6], "range_without_RPBE": [0.7, 0.6, 0.5]}}, "from_the_gas": {"about": "Of an ideal gas that is trapped at every collision, and then either leaves or takes this step, on 15 sites a nm².", "collisions_per_site_and_s_at_10_Pa": [8600.0, 7800.0, 7200.0], "log10_chance_per_collision": {"rev-vdW-DF2": [0.0, 0.0, 0.0], "r²SCAN+rVV10": [0.0, 0.0, 0.0], "optB88-vdW": [0.0, 0.0, 0.0], "RPBE": [-3.1, -3.1, -3.2], "range": [3.1, 3.1, 3.2], "range_without_RPBE": [0.0, 0.0, 0.0]}}}, "in_rev-vdW-DF2": {"apart": {"PF3*": "P to 1 Ru", "F*": "F to 3 Ru", "PF2*": "P to 3 Ru"}, "along_the_path": {"before": {"eV_against_the_top_on_the_structures_mesh": -0.91, "parting_F1–P2_Å": 1.58, "bonded": "P to 1 Ru"}, "top": {"eV_against_the_top_on_the_structures_mesh": 0.0, "parting_F1–P2_Å": 2.11, "bonded": "F to 1 Ru; P to 3 Ru"}, "after": {"eV_against_the_top_on_the_structures_mesh": -0.68, "parting_F1–P2_Å": 3.22, "bonded": "F to 3 Ru; P to 3 Ru"}}, "at_the_top": {"bonds_to_the_slab_Å": {"F1–Ru(s)": [2.13], "P2–Ru(s)": [2.23, 2.33, 2.97]}, "own_bonds_Å": {"F1–P2": 2.11, "P2–F3": 1.58, "P2–F4": 1.59}, "bader_charge_e": -0.49, "bader_charges_e": {"F1": -0.63, "P2": 1.72, "F3": -0.79, "F4": -0.79}, "work_function_eV": {"clean": 5.3, "with_it": 5.66}, "d_band_centre_of_the_bonded_atoms_when_clean_eV": -1.46, "largest_move_of_a_slab_atom_Å": 0.16, "wavenumbers_cm-1": "185i 47 72 155 159 214 221 274 382 445 787 806", "structure_Å": "F1 0.00 0.00 2.21; P2 0.98 -1.84 1.86; F3 1.98 -1.35 2.98; F4 -0.11 -2.45 2.86; Ru(s) 0.29 -0.44 0.14; Ru(s) 1.68 -2.91 0.04; Ru(s) -1.10 -2.89 0.01"}}, "notes": ["No barrier was sought between the gas and its adsorbed state."], "run_times": ["a search for a fragment's poses with the learned potential PET-MAD (68 atoms): 516 s on 16 vCPUs (AMD EPYC).", "a search for a step's saddles with the learned potential PET-MAD (68 atoms): 521 s on 16 vCPUs (AMD EPYC).", "rev-vdW-DF2 search for a saddle and its ends in our DFT code, with the learned potential PET-MAD choosing the steps (68 atoms): 599 s on 16 vCPUs (AMD EPYC).", "rev-vdW-DF2 relaxation of a slab in our DFT code (64 atoms): 29 s on 16 vCPUs (AMD EPYC).", "rev-vdW-DF2 single point on a slab in our DFT code, with a search for lower electronic states, 3 runs (64 to 68 atoms): 16 to 310 s each on 16 vCPUs (AMD EPYC).", "r²SCAN+rVV10 single point on a slab in our DFT code, with a search for lower electronic states, 2 runs (64 to 68 atoms): 130 to 146 s each on 16 vCPUs (AMD EPYC).", "optB88-vdW single point on a slab in our DFT code, with a search for lower electronic states, 2 runs (64 to 68 atoms): 32 to 50 s each on 16 vCPUs (AMD EPYC).", "RPBE single point on a slab in our DFT code, with a search for lower electronic states, 2 runs (64 to 68 atoms): 24 to 57 s each on 16 vCPUs (AMD EPYC).", "searches for saddles and their ends with a learned potential, and not DFT (68 atoms): 15 s on one shared H100.", "rev-vdW-DF2 force constants of an adsorbate by finite differences in our DFT code (68 atoms): 364 s on 16 vCPUs (Intel Xeon)."]}